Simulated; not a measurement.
{"formula": "HfTiB4", "space_group": "P6/mmm", "property": "plasma frequency and Fermi velocity", "method": {"name": "r²SCAN", "program": "The DFT code and BoltzTraP2 26.3.1", "known_error": "In our tests on 28 metals, its plasma frequencies missed the measured ones by 13% in the median and were mostly too high, most of all in the magnets Fe and FeSn, at 1.7 and 2.6 times the measured."}, "notes": ["BoltzTraP2 interpolated the bands from 1859 irreducible k-points. The sums over the Fermi surface are at 300 K, without spin–orbit coupling. The plasma frequency is Drude's, unscreened. All electrons are taken to have one mean free path λ, which isn't calculated. Correlations that make electrons heavier are left out."], "values": {"plasma_frequency_eV": 4.18, "rms_fermi_velocity_1e5_m_per_s": 7.53, "resistivity_times_mean_free_path_1e-16_ohm_m2": 22.2, "lowest_plasma_frequency_eV": 3.78, "highest_plasma_frequency_eV": 4.37, "resistivity_times_mean_free_path_along_best_axis_1e-16_ohm_m2": 19.9, "resistivity_times_mean_free_path_along_worst_axis_1e-16_ohm_m2": 28.9}, "structure": {"cell": {"a": 3.084, "c": 6.704}, "sites": [["Hf", "1a", 0, 0, 0], ["Ti", "1b", 0, 0, 0.5], ["B", "4h", "1/3", "2/3", 0.2625]], "relaxed_in": "r²SCAN", "starting_structure": "a calculated one from the Materials Project"}, "ground_state": {"method": "r²SCAN", "program": "dft", "energy_above_hull_meV_per_atom": 12, "magnetic_order": "none"}, "notes_on_the_results": {"notes": ["The plasma frequency is 4.37 eV in the ab plane and 3.78 along c, with a root mean square of 4.18. On their own k-mesh, these sums have 0.11 states per eV and atom at the Fermi level.", "The resistivity times λ is 19.9 × 10⁻¹⁶ Ω m² in the ab plane and 28.9 along c, with a harmonic mean of 22.2."]}, "run_times": {"this_property": ["r²SCAN single point with band energies, 5 runs (6 atoms, 1,014 k-points): from 7 s (bands at 108 k-points) to 11 s (bands at 320 k-points) on 4 vCPUs (AMD EPYC), summing to 45 s.", "r²SCAN single point with band energies, 2 runs (6 atoms, 1,014 k-points): 6 s (bands at 728 k-points) and 8 s (bands at 1,859 k-points) on 16 vCPUs (AMD EPYC).", "BoltzTraP2, band interpolation and Boltzmann transport, 4 runs (6 atoms, 4 bands): from 9 s (108 irreducible k-points) to 29 s (1,859 irreducible k-points) on 4 vCPUs (AMD EPYC), summing to 58 s.", "Together these used 11 vCPU-minutes."]}}